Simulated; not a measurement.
{"material": "amorphous SiO₂/largely crystalline HfO₂ with an oxide layer of 50% La and 50% U", "family": "dipole layers between amorphous silica and largely crystalline hafnia", "design": {"dopant": "U", "codopant": "La", "share": 50}, "added_cations_1e14_per_cm2": {"La": 3.63, "U": 3.63}, "method": "Learned potentials made this structure. NEP89 quenched the two films, and PET-MAD relaxed them, and then, with every mass set to 25 u, melted the middle of the stack at 5000 K, held it at 3200 K for 4.5 ps, cooled it to 1400 K in 9 ps and then to 100 K, and relaxed it. r²SCAN at 500 eV (PAW, Γ point, dipole correction) then relaxed it for up to 12 steps, towards 0.12 eV/Å. Atoms tagged 0 stayed where the potentials put them, and those tagged 2 moved as one body. The undoped stacks' and crystalline oxides' values were calculated beforehand in the DFT code, with the same PAW files. A threshold shift is the vacuum step of a blank, which is the same stack with a layer of HfO₂, less this stack's.", "check_against_measurements": "This method missed its check: for six elements, differences between mean shifts were 0.32 V off, where 0.25 was allowed and predicting no change gives 0.44. That supports a large change's direction, and not its size. The other quantities are unchecked. No measured shift was compared for U.", "limits": "There is no silicon channel, gate metal or fixed charge, and the layer was put at the interface by hand. The potentials have no explicit long-range electrostatics. PET-MAD's energies favour large dipoles more than r²SCAN's do, so it probably exaggerates differences between layers. The slab's free faces can set its gap. The melt's height is fixed by an assumed volume for each oxide, which the added thickness mostly repeats.", "note": "This is one small glass. Its step scatters from glass to glass by 0.6 to 1.2 V, depending on the layer, so only the mean of many is a prediction. A state's shares are as the DFT code divides it among the atoms, and another division would give other shares.", "zero_of_the_shifts": "The blank only adds HfO₂ to HfO₂, which should shift nothing, yet its vacuum step lies 0.26 ± 0.05 V from that of the stack with no layer, for an unknown cause. So the zero of these shifts is unsure by about that much, and those from the blank were mostly more negative than the measured ones.", "threshold_shift_of_all_cells_V": {"mean": -0.339, "standard_error": 0.064, "cells": 125, "mean_from_the_stack_with_no_layer": -0.081}, "r2SCAN": {"vacuum_step_hafnia_less_silica_eV": -1.477, "slab_gap_eV": 1.523, "highest_filled_state_shares": {"O": 0.95, "Si": 0.0, "Hf": 0.05, "U": 0.0, "La": 0.0}, "lowest_empty_state_shares": {"O": 0.09, "Si": 0.0, "Hf": 0.0, "U": 0.91, "La": 0.0}, "threshold_shift_V": -0.348, "largest_force_left_eV_per_angstrom": 1.248, "dopants": {"La": {"effective_coordination_number": 5.33, "oxygen_bond_angstrom": 2.443, "share_of_its_oxygens_on_Si": 0.35, "share_of_its_oxygens_on_Hf": 0.35}, "U": {"effective_coordination_number": 5.13, "oxygen_bond_angstrom": 2.047, "share_of_its_oxygens_on_Si": 0.25, "share_of_its_oxygens_on_Hf": 0.35}}, "Si_O_Si_bridges": 44, "oxygens_on_one_Si": 8, "O_O_bonds": 0}, "structure_from_the_learned_potentials": {"cell_angstrom": [10.5, 10.5, 30.0], "elements": "O Si O O O O O O Si Si O O O Si O O O Si O O Si O O O Si Si O Si Si Si Si O O O O O O Si Si O Si O Si O O O O O Si Si O O O Si O O O Si O O Si O Si O O Si Si O O O O O Hf O O O Hf O O O O O O O O O Hf O Hf O O O O O O O Hf O O O O O Hf O Hf O O O Hf O Hf Hf Hf O O O Hf O Hf Hf O O O Hf Hf O Hf O Hf O O Hf O O O Hf O Hf Hf Hf O Hf O O O O O O O O U O La O U O La La O O O O O U La U O O O O", "tags": "11000011000111110101000110110001100010001001010111000100100101010110100021211122221122221212212211122111121222221212111121122122212211111212211111111111111111111111111111", "positions_angstrom": [[9.815, 4.075, 12.112], [0.764, 1.166, 9.287], [7.84, 9.416, 5.664], [8.157, 5.403, 7.454], [1.144, 0.239, 5.911], [3.814, 4.537, 5.652], [6.697, 8.888, 10.209], [6.653, 0.917, 9.758], [5.002, 1.686, 6.187], [2.759, 5.348, 6.614], [5.724, 2.92, 5.441], [4.644, 2.673, 13.957], [4.34, 10.094, 9.896], [3.176, 10.483, 10.985], [7.301, 4.943, 11.659], [6.228, 7.278, 12.117], [7.448, 3.324, 8.962], [8.907, 5.174, 11.371], [1.737, 1.59, 8.033], [7.316, 1.386, 14.577], [8.158, 5.497, 5.826], [0.932, 2.723, 5.713], [3.029, 6.828, 6.033], [9.214, 5.067, 9.79], [9.706, 8.161, 11.729], [9.995, 9.21, 8.717], [9.87, 8.563, 10.173], [10.125, 2.502, 11.799], [6.322, 9.556, 6.23], [4.019, 7.942, 6.648], [8.679, 4.283, 8.504], [5.435, 5.83, 9.947], [9.424, 6.59, 11.874], [1.177, 5.092, 6.513], [6.14, 9.698, 7.848], [0.122, 8.522, 5.668], [8.817, 1.727, 12.263], [4.744, 5.787, 8.51], [5.435, 4.437, 5.895], [9.903, 0.354, 8.766], [5.909, 5.809, 11.496], [5.652, 0.36, 5.57], [0.051, 3.935, 6.291], [4.678, 5.232, 12.356], [9.838, 3.474, 7.686], [5.33, 2.953, 10.384], [8.956, 8.503, 7.704], [1.763, 0.285, 10.235], [2.007, 8.455, 13.115], [6.129, 2.387, 9.141], [4.578, 7.365, 8.085], [5.369, 8.294, 5.817], [9.338, 4.465, 5.337], [6.792, 8.767, 11.814], [8.583, 6.984, 5.426], [2.973, 9.179, 6.558], [0.165, 2.331, 10.259], [1.333, 9.26, 6.515], [5.412, 1.902, 7.732], [2.59, 4.522, 13.647], [9.041, 8.372, 6.082], [3.672, 1.266, 11.864], [1.845, 1.586, 6.414], [6.142, 9.965, 12.651], [5.596, 4.886, 7.458], [3.588, 5.818, 13.442], [5.894, 10.014, 9.39], [3.397, 1.702, 6.004], [2.575, 6.951, 12.861], [3.217, 5.222, 8.197], [0.969, 8.95, 8.072], [6.674, 5.241, 5.197], [6.515, 7.733, 24.377], [1.267, 6.117, 20.597], [10.472, 5.994, 24.75], [10.49, 3.54, 15.901], [8.197, 9.647, 19.352], [9.456, 0.772, 19.182], [2.414, 9.49, 24.798], [5.218, 9.482, 24.747], [2.732, 4.235, 22.974], [0.013, 4.246, 22.787], [0.64, 6.565, 17.11], [4.183, 0.718, 19.164], [2.414, 5.984, 24.791], [7.988, 0.736, 22.986], [6.514, 0.733, 24.374], [7.66, 9.486, 24.803], [0.382, 4.284, 20.658], [0.019, 0.737, 22.79], [2.014, 8.847, 14.684], [10.464, 2.497, 24.741], [2.738, 0.735, 22.982], [1.426, 2.295, 20.743], [5.269, 7.727, 22.789], [7.991, 7.74, 22.993], [5.486, 0.695, 20.721], [1.253, 9.446, 20.4], [6.863, 0.753, 19.091], [5.261, 4.232, 22.781], [2.408, 2.489, 24.792], [9.289, 7.758, 19.231], [8.131, 2.462, 19.419], [1.758, 1.478, 17.89], [2.899, 2.429, 19.324], [0.021, 7.751, 22.798], [9.361, 2.524, 21.123], [7.985, 4.241, 22.98], [3.852, 5.984, 23.264], [7.655, 2.486, 24.792], [9.103, 5.99, 23.277], [1.264, 4.238, 24.37], [1.019, 4.64, 17.253], [5.267, 0.729, 22.786], [6.616, 2.492, 20.86], [5.217, 5.978, 24.742], [5.084, 7.757, 20.628], [5.255, 1.241, 16.737], [0.238, 7.757, 20.729], [8.212, 5.819, 19.356], [5.213, 2.485, 24.739], [9.296, 9.541, 21.187], [7.878, 9.184, 17.421], [1.27, 7.74, 24.38], [1.265, 0.739, 24.375], [4.167, 5.947, 21.123], [3.854, 9.486, 23.269], [7.66, 5.983, 24.801], [9.098, 2.49, 23.267], [9.302, 5.903, 21.15], [10.47, 9.498, 24.761], [3.848, 2.486, 23.263], [4.094, 2.488, 21.117], [3.052, 9.644, 17.039], [4.733, 8.245, 18.592], [9.38, 7.653, 16.963], [6.519, 6.287, 20.316], [6.51, 4.234, 24.369], [0.259, 0.632, 20.726], [9.107, 9.49, 23.281], [2.739, 7.738, 22.985], [5.406, 4.255, 20.557], [4.167, 9.501, 21.229], [4.436, 3.716, 18.853], [0.974, 2.195, 12.74], [9.568, 4.212, 19.094], [6.943, 4.178, 19.064], [1.701, 4.074, 19.036], [2.925, 9.35, 12.101], [2.772, 4.944, 16.607], [2.863, 2.52, 13.398], [8.146, 6.172, 17.41], [6.386, 1.829, 12.269], [9.872, 0.824, 15.478], [5.093, 10.036, 17.596], [2.34, 1.317, 15.125], [5.929, 3.634, 16.892], [7.53, 9.549, 14.878], [4.31, 6.351, 14.752], [8.36, 8.871, 12.308], [9.061, 8.032, 15.116], [5.466, 8.983, 15.993], [0.484, 8.599, 12.563], [8.839, 2.527, 15.264], [3.106, 7.25, 16.422], [1.368, 0.11, 16.325], [7.638, 3.972, 15.029], [6.58, 9.25, 20.506], [0.32, 9.333, 17.249], [7.918, 2.54, 17.267]]}, "structure_after_r2SCAN": {"cell_angstrom": [10.5, 10.5, 30.0], "elements": "O Si O O O O O O Si Si O O O Si O O O Si O O Si O O O Si Si O Si Si Si Si O O O O O O Si Si O Si O Si O O O O O Si Si O O O Si O O O Si O O Si O Si O O Si Si O O O O O Hf O O O Hf O O O O O O O O O Hf O Hf O O O O O O O Hf O O O O O Hf O Hf O O O Hf O Hf Hf Hf O O O Hf O Hf Hf O O O Hf Hf O Hf O Hf O O Hf O O O Hf O Hf Hf Hf O Hf O O O O O O O O U O La O U O La La O O O O O U La U O O O O", "tags": "11000011000111110101000110110001100010001001010111000100100101010110100021211122221122221212212211122111121222221212111121122122212211111212211111111111111111111111111111", "positions_angstrom": [[9.808, 3.932, 12.134], [0.784, 1.144, 9.3], [7.84, 9.416, 5.664], [8.157, 5.403, 7.454], [1.144, 0.239, 5.911], [3.814, 4.537, 5.652], [6.676, 8.764, 10.077], [6.742, 0.867, 9.73], [5.002, 1.686, 6.187], [2.759, 5.348, 6.614], [5.724, 2.92, 5.441], [4.657, 2.337, 14.309], [4.385, 10.201, 9.958], [3.181, 10.494, 11.053], [7.361, 4.853, 11.601], [6.287, 7.18, 12.11], [7.448, 3.324, 8.962], [8.97, 5.057, 11.364], [1.737, 1.59, 8.033], [7.329, 0.391, 14.408], [8.158, 5.497, 5.826], [0.932, 2.723, 5.713], [3.029, 6.828, 6.033], [9.284, 5.008, 9.786], [9.697, 8.048, 11.652], [9.995, 9.21, 8.717], [9.844, 8.491, 10.123], [10.156, 2.364, 11.869], [6.322, 9.556, 6.23], [4.019, 7.942, 6.648], [8.679, 4.283, 8.504], [5.436, 5.796, 9.944], [9.466, 6.486, 11.847], [1.177, 5.092, 6.513], [6.14, 9.698, 7.848], [0.122, 8.522, 5.668], [8.857, 1.547, 12.391], [4.744, 5.787, 8.51], [5.435, 4.437, 5.895], [9.903, 0.354, 8.766], [5.987, 5.708, 11.457], [5.652, 0.36, 5.57], [0.051, 3.935, 6.291], [4.843, 5.054, 12.36], [9.838, 3.474, 7.686], [5.362, 2.832, 10.412], [8.956, 8.503, 7.704], [1.796, 0.273, 10.243], [2.059, 8.145, 12.81], [6.173, 2.331, 9.141], [4.578, 7.365, 8.085], [5.369, 8.294, 5.817], [9.338, 4.465, 5.337], [6.773, 8.675, 11.664], [8.583, 6.984, 5.426], [2.973, 9.179, 6.558], [0.141, 2.252, 10.312], [1.333, 9.26, 6.515], [5.412, 1.902, 7.732], [2.546, 4.07, 12.959], [9.041, 8.372, 6.082], [3.577, 1.207, 12.082], [1.845, 1.586, 6.414], [6.004, 9.805, 12.455], [5.596, 4.886, 7.458], [3.439, 5.446, 13.098], [5.904, 10.007, 9.385], [3.397, 1.702, 6.004], [2.603, 6.663, 12.414], [3.217, 5.222, 8.197], [0.969, 8.95, 8.072], [6.674, 5.241, 5.197], [6.566, 6.599, 23.978], [1.31, 5.042, 20.155], [10.522, 4.86, 24.352], [10.453, 2.452, 15.399], [8.264, 8.537, 18.947], [9.549, -0.356, 18.752], [2.464, 8.356, 24.399], [5.269, 8.348, 24.348], [2.783, 3.101, 22.575], [0.063, 3.112, 22.388], [0.541, 5.299, 16.78], [4.239, -0.372, 18.745], [2.465, 4.85, 24.393], [8.039, -0.398, 22.587], [6.565, -0.401, 23.975], [7.711, 8.353, 24.405], [0.455, 3.202, 20.271], [0.07, -0.397, 22.391], [2.05, 8.279, 14.428], [10.515, 1.364, 24.342], [2.788, -0.399, 22.584], [1.47, 1.205, 20.341], [5.32, 6.593, 22.39], [8.041, 6.606, 22.594], [5.525, -0.384, 20.339], [1.261, 8.335, 19.984], [6.961, -0.321, 18.766], [5.312, 3.098, 22.382], [2.459, 1.355, 24.394], [9.31, 6.646, 18.825], [8.193, 1.328, 19.024], [1.708, 0.435, 17.549], [2.964, 1.345, 18.957], [0.071, 6.617, 22.399], [9.422, 1.419, 20.7], [8.035, 3.107, 22.582], [3.903, 4.85, 22.865], [7.706, 1.352, 24.393], [9.153, 4.856, 22.878], [1.315, 3.105, 23.972], [0.818, 3.384, 16.959], [5.318, -0.405, 22.387], [6.662, 1.396, 20.497], [5.268, 4.844, 24.344], [5.052, 6.581, 20.244], [5.52, -0.23, 16.329], [0.248, 6.652, 20.329], [8.237, 4.702, 18.935], [5.264, 1.351, 24.341], [9.299, 8.431, 20.782], [7.922, 8.082, 17.028], [1.321, 6.606, 23.982], [1.316, -0.395, 23.976], [4.188, 4.77, 20.731], [3.904, 8.352, 22.87], [7.711, 4.849, 24.403], [9.148, 1.356, 22.868], [9.356, 4.752, 20.728], [10.521, 8.364, 24.362], [3.899, 1.352, 22.864], [4.142, 1.338, 20.71], [3.033, 8.665, 16.796], [4.429, 6.906, 18.285], [9.34, 6.561, 16.518], [6.534, 5.145, 19.904], [6.561, 3.1, 23.97], [0.307, -0.464, 20.33], [9.157, 8.356, 22.882], [2.789, 6.604, 22.587], [5.497, 3.144, 20.15], [4.229, 8.386, 20.836], [4.516, 2.582, 18.439], [0.887, 1.93, 12.86], [9.724, 3.134, 18.602], [7.052, 3.034, 18.687], [1.831, 3.02, 18.637], [2.969, 9.173, 11.975], [2.465, 3.468, 15.862], [2.688, 2.276, 13.907], [8.126, 5.082, 17.017], [6.12, 1.697, 12.318], [9.972, -0.324, 15.172], [5.095, 8.724, 17.379], [2.431, 0.525, 14.858], [5.95, 2.276, 16.413], [7.32, 8.509, 14.686], [3.739, 5.746, 14.652], [8.34, 8.77, 12.214], [8.916, 6.997, 14.719], [5.409, 7.622, 15.844], [0.518, 8.457, 12.434], [8.857, 1.459, 14.797], [2.785, 6.256, 16.464], [1.348, -0.91, 16.004], [7.498, 2.888, 14.647], [6.488, 8.065, 19.796], [0.464, 7.995, 16.761], [8.086, 1.426, 16.857]]}, "run_times": ["melt and quench of 2 cells with the learned potential PET-MAD, 64 runs (170 atoms): 2,102 to 7,234 s each on 4 vCPUs (AMD EPYC, Intel Xeon).", "r²SCAN relaxation, 128 runs (170 atoms): 391 to 4,549 s each on 16 vCPUs (AMD EPYC, Intel Xeon).", "HSE06 single point, 4 runs (170 atoms): 601 to 2,364 s each on 16 vCPUs (AMD EPYC, Intel Xeon)."]}